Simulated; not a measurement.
{"formula": "Ti2Ni5Rh", "space_group": "Pbam", "property": "electric field gradients and quadrupole couplings", "method": {"name": "r²SCAN", "program": "our DFT code", "known_error": "In our tests on 74 crystals, none a known magnet or with a U, 83 quadrupole couplings lay typically 10% from the measured ones, but small ones can be far off, and in four salts with nearly degenerate d orbitals Fe's Mössbauer splittings were mostly 1.6 to 3 times too large."}, "notes": ["The gradients are for atoms at rest. Vzz is the tensor's principal value of largest size. A coupling is the size of eQVzz/h, for the isotope's tabulated quadrupole moment Q (Stone, IAEA, INDC(NDS)-0833, 2021). A site's number counts its element's sites in the structure's order.", "The gradients are those of the magnetic state, whose order, uneven filling of the orbitals or slight distortion can give a site a gradient or an asymmetry that the structure's symmetry forbids. Where it makes a site's atoms differ, the largest is given. An NQR line leaves out the hyperfine field of that order, which would split it."], "caution": "Some of these results are doubtful; see the notes after them.", "values": {"sites": {"Ti": {"Vzz_1e21_V_per_m2": 0.28, "asymmetry": 0.18, "Vzz_axis": "at 41° to its shortest bond (to Ni)", "isotope": "49Ti", "quadrupole_coupling_size_MHz": 1.66, "highest_NQR_line_MHz": 0.354}, "Ni1": {"Vzz_1e21_V_per_m2": -2.62, "asymmetry": 0.39, "isotope": "61Ni", "quadrupole_coupling_size_MHz": 10.2, "highest_NQR_line_MHz": 5.25}, "Ni2": {"Vzz_1e21_V_per_m2": -2.48, "asymmetry": 0.37, "isotope": "61Ni", "quadrupole_coupling_size_MHz": 9.7, "highest_NQR_line_MHz": 4.96}, "Ni3": {"Vzz_1e21_V_per_m2": -2.31, "asymmetry": 0.02, "isotope": "61Ni", "quadrupole_coupling_size_MHz": 9.03, "highest_NQR_line_MHz": 4.52}, "Rh": {"Vzz_1e21_V_per_m2": -8.54, "asymmetry": 0.12}}}, "structure": {"cell": {"a": 5.147, "b": 10.272, "c": 3.587}, "sites": [["Ti", "4g", 0.2477, 0.3741, 0], ["Ni", "2b", 0, 0, 0.5], ["Ni", "4g", 0.2384, 0.1294, 0], ["Ni", "4h", 0.0103, 0.7528, 0.5], ["Rh", "2d", 0, 0.5, 0.5]], "relaxed_in": "r²SCAN", "starting_structure": "a calculated one from the Alexandria database"}, "ground_state": {"method": "r²SCAN", "program": "our DFT code", "energy_above_hull_meV_per_atom": 5, "magnetic_order": "ferromagnetic", "kind_of_order_is_decided_in_this_method": false}, "notes_on_the_results": {"notes": ["The gradient at Ni1, Ni2 and Ni3 is less sure than the known error says. In our repeats of gradients over 0.3 × 10²¹ V/m² that passed our other checks, our DFT code's and VASP's sizes differed by over a quarter at 17 of 48 sites of Ni and 12 of 44 of Ir, against 4% of all others.", "At Ni1, Ni2, Ni3 and Rh, a coarser mesh of k-points may change the gradient by up to a quarter, or by 0.04 × 10²¹ V/m² where it is small.", "The remaining notes are on the crystal's structure and ground state.", "The magnetic order is undecided, since the lowest states are too close to rank with confidence. DFT often gives a metal weak moments that the real one lacks, so this one's may not be real."]}, "run_times": {"this_property": ["Our DFT code, r²SCAN single point with electric field gradients, 2 runs (16 atoms, spin-polarised): 78 s (448 k-points) and 2.3 min (1,000 k-points) on 16 vCPUs (AMD EPYC)."]}}